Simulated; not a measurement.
{"formula": "ZrCoAs", "space_group": "Pnma", "property": "magnetic ground state among collinear orders", "method": {"name": "r²SCAN", "program": "dft", "known_error": "On metals of V to Ni other than oxides and halides in our tests, it told rightly whether a magnet has a net moment or is an antiferromagnet in 82 of 96, made strong magnets' net moments 14% too large on average, and gave moments to 13 of 22 that have no magnetic order. Its competing phases and elements may have used one too. Put on one zero, their energies agreed within 0.13 meV per atom in nine of ten, but about one magnetic run in fifty ended in another state."}, "notes": ["The moments are spins alone, and a site's is that within a sphere whose radius is about 0.4 of its atom's shortest bond.", "r²SCAN puts the magnetic metals Cr, Fe and Co too low in energy beside many of their compounds, so one that has been made can seem unstable, most of all where that element is among its competing phases."], "caution": "Some of these results are doubtful; see the notes after them.", "structure": {"cell": {"a": 6.517, "b": 3.842, "c": 7.223}, "sites": [["Zr", "4c", 0.0158, 0.25, 0.1891], ["Co", "4c", 0.137, 0.25, 0.5628], ["As", "4c", 0.271, 0.25, 0.888]], "relaxed_in": "r²SCAN", "starting_structure": "a calculated one from the Materials Cloud three-dimensional crystals database, as copied in the data set Massive Atomic Diversity"}, "values": {"magnetic_order": "antiferromagnetic", "kind_of_order_is_decided_in_this_method": false, "net_moment_μB_per_formula_unit": 0.0, "site_moments_μB": {"Zr": [0.03, -0.03], "Co": [0.47, -0.47]}, "list_of_orders": [{"order": "the ground state's order (spins opposed in none of the Co–Co pairs at 2.77 Å and all at 4.23 Å)", "energy_meV_per_magnetic_atom": -1.4}, {"order": "spins opposed in none of the Co–Co pairs at 2.77 Å and half at 4.23 Å", "energy_meV_per_magnetic_atom": -0.6}, {"order": "no moments", "energy_meV_per_magnetic_atom": 0}]}, "ground_state": {"method": "r²SCAN", "program": "dft", "energy_above_hull_meV_per_atom": 35}, "notes_on_the_results": {"notes": ["By their coarse meshes of k-points, the list's energies can be several meV off.", "The crystal lies 35 meV per atom above another structure of this formula, one built by analogy with a form of ZrIrAs, in space group F-43m.", "The magnetic order is undecided, since the lowest states are too close to rank with confidence. The values are for one of them. Spins are parallel out to 3.84 Å, and opposed in all of the Co–Co pairs at 4.23 Å and in all at 4.35 Å. The spins form (100) layers 1.5 to 1.8 Å apart, two up and two down. DFT often gives a metal weak moments that the real one lacks, so this one's may not be real.", "This is the lowest state found from 15 collinear starts. The list's distances and energies, per Co, are from rougher runs with fewer k-points, on the structure relaxed from parallel spins. With the two compared states relaxed and with the full k-points, this state lies 2.0 meV per Co below the state without moments.", "The ground state's bands, in r²SCAN, touch or overlap only slightly, and that functional can close a real gap."]}}